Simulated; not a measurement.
{"formula": "SiC", "crystal": "3C-SiC", "space_group": "F-43m", "property": "how much a point defect lowers the lattice thermal conductivity", "of": {"defect": "Pd on Si's site", "site": "4a (0, 0, 0)", "charge": 2, "unpaired_electrons": 0, "guest's_distance_from_that_site_in_r²SCAN_Å": 0.0, "masses_amu": {"Pd": 106.4, "Si": 28.1}, "1e20_per_cm3_as_percent_of_the_atoms": 0.1}, "series": ["Defects on Si's site in 3C-SiC, at a charge of +2, as scatterers of heat", "Pd on Si's site in 3C-SiC, at each charge, as a scatterer of heat", "Pd on Si's site in different crystals, at a charge of +2, as a scatterer of heat"], "method": {"programs": "VASP 6.6.1 for the forces, phono3py 4.13 for three-phonon scattering and the Boltzmann equation, FourPhonon 1.3 for four-phonon scattering, and our own scripts for the sum over the three lowest branches, isotope scattering (by Tamura's formula), relaxations, force constants and T-matrix", "steps": ["The defect's spin and starting structure were taken from a separate search of ours in VASP, among several structures. By that search's energies in r²SCAN, set against HSE06's band edges, this is its stable charge for Fermi levels from 0 to 0.74 eV above the valence-band top, in a gap of 2.23 eV.", "It was relaxed in r²SCAN in supercells of 64 and 216 sites, and from r²SCAN's structure in HSE06 and in PBEsol in 64, each at that method's own lattice constants, in a uniform background charge. Since one k-point can distort a defect in the small supercell, r²SCAN relaxed it there with 4 symmetric ones, and the force that one alone then leaves was taken out of the other two methods' relaxations. Its distances and stretching constants are given for the large supercell in r²SCAN, and for the small one in the other two.", "In each of those, force constants were calculated for the guest and its first neighbours, and for any far-moved or spin-bearing atoms and their neighbours, by moves of ±0.02 Å, with symmetry used for equivalent atoms. In r²SCAN's small supercell that was done for the nearest 17 atoms, out to about the second neighbours, and every method takes the outer ones' part from there. HSE06 and PBEsol take the change from the small supercell to the large one from r²SCAN. Further out, to about 8 Å, the change in the force constants comes from the defect's strain and the pure crystal's third-order constants.", "Each phonon's rate of scattering is the T-matrix's, which holds to all orders for one defect in an endless crystal (after Mingo and others, 2010). It's averaged over the defect's orientations, multiplied by the concentration, and added to the phonon's other rates. A rate that is given for a frequency is a weighted mean over the phonons within about 12% of it, each scaled to it as the fourth power (or within about 20% and as the square, for the pure crystal's). So near a sharp resonance it can be far from the rate at that very frequency. Mass and bonds interfere, so their separate parts don't add up to the whole. A resonance here is a frequency at which one scattering channel's phase shift rises through an odd multiple of π/2, where that channel scatters as strongly as it can. It may be sharp or very broad, and is counted only if the shift goes on by at least 0.1π before it falls back. The shifts are found with the crystal's spectrum smoothed over about 0.2% of its highest frequency, so a resonance that needs a sharper feature of that spectrum, such as a flat band's edge, isn't counted. In 200 tests on coarser grids of frequencies and wavevectors, 96% gave the same result within 3%. In the others the lowest resonance moved by up to 60%, or was found on only one grid.", "The pure crystal was relaxed in each method, at 0 K and with no thermal expansion. HSE06's was relaxed in r²SCAN with the hybrid's change in the forces and stress added, as found in a supercell of 64 atoms.", "Its harmonic force constants come from moving each atom by ±0.02 Å, in r²SCAN in a supercell of 216 atoms. HSE06's and PBEsol's are those, plus the method's own difference from r²SCAN in 64 atoms. Each supercell has one k-point, away from Γ, and a cutoff of 420 eV. The dipoles' long-range part has VASP's Born charges in PBEsol, and the electronic permittivity in r²SCAN from our DFT code. It's multiplied by 1.02 in HSE06 and 0.92 in PBEsol, as fitted to their distant force constants.", "Its third- and fourth-order constants were fitted to the forces in small, randomly shaken supercells, in r²SCAN and in PBEsol. HSE06 has no fit of its own. It takes r²SCAN's, with the third order multiplied by 1.02, the ratio of the two methods' cubic forces in one shaken supercell.", "The conductivity is the lattice's alone, with three-phonon, four-phonon and natural isotope scattering, and is a mean over directions unless one is named. Relaxation times were summed over a mesh of 29,791 wavevectors, except in the three lowest branches, which our own script summed over 6,000 distinct ones that crowd towards Γ. There the three- and four-phonon rates are interpolated, with the three-phonon ones near Γ calculated on meshes two and four times as fine. For longer waves than were calculated, both are taken to fall as the square of the frequency. What the full solution of the Boltzmann equation adds to the relaxation times' result was taken from a mesh of 9,261 wavevectors, and the tunnelling between branches was added."], "known_error": "This method missed our pass mark against measurements at 300 K. For 11 impurities that give few free carriers, r²SCAN's added thermal resistivity is typically off by a factor of 1.6, either way, where the mark was 1.5. The worst three are off by 2.5 to 3, and the conductivity itself typically by 22%. Of 21 pairs of their samples that differ clearly, 15 are in the right order. A twelfth impurity gave no result. It's much worse for dopants that give free carriers. For five in Si, 3C-SiC and GaN, the measured added resistivity is typically four times r²SCAN's, and can be far more, probably because the carriers' own scattering is left out. So these values aren't those of a crystal with that many free carriers. The change in the force constants is cut off beyond the nearest atoms, in every method alike. Against r²SCAN's own forces for a frozen sound wave, on ten dopants, that put the bonds' part of the scattering off by about 10% in the middle of the acoustic band, and by a typical factor of 1.5 (2.7 at worst) at the lowest frequencies tested, either way. Against published calculations of 12 defects, r²SCAN's added resistivity is within 40% for nine. For three shallow dopants it's about two to four times smaller than theirs, which we haven't explained."}, "results": {"r²SCAN": {"mean_conductivity_at_300_K_without_free_carriers_W_per_m_K": {"pure": 477, "1e17 per cm³": 473, "1e18 per cm³": 446, "1e19 per cm³": 358, "1e20 per cm³": 183, "1e21 per cm³": 52.7}, "defects_per_cm3_that_lower_it_by": {"a tenth": 1.9e+18, "half": 5.1e+19}, "with_1e20_defects_per_cm3": {"fall_at_300_K_percent": 62, "added_thermal_resistivity_at_300_K_m_K_per_kW": 3.4, "conductivity_at_300_K_with_part_of_the_scattering_W_per_m_K": {"the change of mass alone": 197, "the change of the bonds alone": 284}, "other_conductivities_W_per_m_K": {"at 200 K": {"pure": 921, "with_defects": 243}, "at 400 K": {"pure": 317, "with_defects": 149}, "at 600 K": {"pure": 190, "with_defects": 109}, "with boundaries that limit free paths to 20 nm, at 300 K": {"pure": 37.9, "with_defects": 29.7}, "with boundaries that limit free paths to 100 nm, at 300 K": {"pure": 115, "with_defects": 64.2}, "with boundaries that limit free paths to 1000 nm, at 300 K": {"pure": 282, "with_defects": 102}}, "below_which_half_of_the_heat_is_carried_by_relaxation_times_at_300_K": {"frequency_THz": {"pure": 5.7}, "free_path_nm": {"pure": 470}}, "mean_scattering_rates_of_phonons_at_300_K_per_ns": {"2 THz": {"by_the_defects": 0.96, "by_their_mass_alone": 0.64, "by_their_bonds_alone": 0.12, "in_the_pure_crystal": 1.9}, "3 THz": {"by_the_defects": 11, "by_their_mass_alone": 4.8, "by_their_bonds_alone": 0.67, "in_the_pure_crystal": 9.2}, "4 THz": {"by_the_defects": 360, "by_their_mass_alone": 31, "by_their_bonds_alone": 2.4, "in_the_pure_crystal": 8.1}, "6 THz": {"by_the_defects": 78, "by_their_mass_alone": 360, "by_their_bonds_alone": 21, "in_the_pure_crystal": 25}, "8 THz": {"by_the_defects": 75, "by_their_mass_alone": 89, "by_their_bonds_alone": 140, "in_the_pure_crystal": 28}, "12 THz": {"by_the_defects": 90, "by_their_mass_alone": 57, "by_their_bonds_alone": 64, "in_the_pure_crystal": 100}}}, "lowest_resonance": {"frequency_THz": 4.4}, "the_guest's_neighbours": [{"to": "4 C", "distance_Å": 2.02, "stretching_constant_eV_per_Å2": 7.4}], "Si's_neighbours_in_the_pure_crystal": [{"to": "4 C", "distance_Å": 1.89, "stretching_constant_eV_per_Å2": 10.0}], "principal_stiffnesses_against_moving_that_atom_alone_eV_per_Å2": {"Pd": [16.3, 16.3, 16.3], "Si in the pure crystal": [26.3, 26.3, 26.3]}}, "HSE06": {"mean_conductivity_at_300_K_without_free_carriers_W_per_m_K": {"pure": 517, "1e17 per cm³": 512, "1e18 per cm³": 482, "1e19 per cm³": 380, "1e20 per cm³": 188, "1e21 per cm³": 53.6}, "defects_per_cm3_that_lower_it_by": {"a tenth": 1.7e+18, "half": 4.5e+19}, "with_1e20_defects_per_cm3": {"fall_at_300_K_percent": 64, "added_thermal_resistivity_at_300_K_m_K_per_kW": 3.4, "conductivity_at_300_K_with_part_of_the_scattering_W_per_m_K": {"the change of mass alone": 205, "the change of the bonds alone": 300}, "other_conductivities_W_per_m_K": {"at 200 K": {"pure": 986, "with_defects": 247}, "at 400 K": {"pure": 344, "with_defects": 154}, "at 600 K": {"pure": 207, "with_defects": 114}, "with boundaries that limit free paths to 20 nm, at 300 K": {"pure": 39.1, "with_defects": 30.4}, "with boundaries that limit free paths to 100 nm, at 300 K": {"pure": 121, "with_defects": 66.0}, "with boundaries that limit free paths to 1000 nm, at 300 K": {"pure": 305, "with_defects": 106}}, "below_which_half_of_the_heat_is_carried_by_relaxation_times_at_300_K": {"frequency_THz": {"pure": 5.8}, "free_path_nm": {"pure": 510}}, "mean_scattering_rates_of_phonons_at_300_K_per_ns": {"2 THz": {"by_the_defects": 0.96, "by_their_mass_alone": 0.64, "by_their_bonds_alone": 0.12, "in_the_pure_crystal": 1.9}, "3 THz": {"by_the_defects": 12, "by_their_mass_alone": 4.8, "by_their_bonds_alone": 0.67, "in_the_pure_crystal": 8.5}, "4 THz": {"by_the_defects": 370, "by_their_mass_alone": 30, "by_their_bonds_alone": 2.4, "in_the_pure_crystal": 7.4}, "6 THz": {"by_the_defects": 77, "by_their_mass_alone": 350, "by_their_bonds_alone": 23, "in_the_pure_crystal": 22}, "8 THz": {"by_the_defects": 78, "by_their_mass_alone": 89, "by_their_bonds_alone": 140, "in_the_pure_crystal": 28}, "12 THz": {"by_the_defects": 93, "by_their_mass_alone": 58, "by_their_bonds_alone": 66, "in_the_pure_crystal": 91}}}, "lowest_resonance": {"frequency_THz": 4.3}, "the_guest's_neighbours": [{"to": "4 C", "distance_Å": 2.0, "stretching_constant_eV_per_Å2": 7.6}], "Si's_neighbours_in_the_pure_crystal": [{"to": "4 C", "distance_Å": 1.88, "stretching_constant_eV_per_Å2": 10.5}], "principal_stiffnesses_against_moving_that_atom_alone_eV_per_Å2": {"Pd": [16.6, 16.6, 16.6], "Si in the pure crystal": [27.0, 27.0, 27.0]}}, "PBEsol": {"mean_conductivity_at_300_K_without_free_carriers_W_per_m_K": {"pure": 463, "1e17 per cm³": 458, "1e18 per cm³": 431, "1e19 per cm³": 340, "1e20 per cm³": 171, "1e21 per cm³": 49.6}, "defects_per_cm3_that_lower_it_by": {"a tenth": 1.7e+18, "half": 4.6e+19}, "with_1e20_defects_per_cm3": {"fall_at_300_K_percent": 63, "added_thermal_resistivity_at_300_K_m_K_per_kW": 3.7, "conductivity_at_300_K_with_part_of_the_scattering_W_per_m_K": {"the change of mass alone": 186, "the change of the bonds alone": 270}, "other_conductivities_W_per_m_K": {"at 200 K": {"pure": 892, "with_defects": 229}, "at 400 K": {"pure": 306, "with_defects": 138}, "at 600 K": {"pure": 182, "with_defects": 101}, "with boundaries that limit free paths to 20 nm, at 300 K": {"pure": 37.5, "with_defects": 29.2}, "with boundaries that limit free paths to 100 nm, at 300 K": {"pure": 113, "with_defects": 62.6}, "with boundaries that limit free paths to 1000 nm, at 300 K": {"pure": 279, "with_defects": 99.2}}, "below_which_half_of_the_heat_is_carried_by_relaxation_times_at_300_K": {"frequency_THz": {"pure": 5.5}, "free_path_nm": {"pure": 510}}, "mean_scattering_rates_of_phonons_at_300_K_per_ns": {"2 THz": {"by_the_defects": 1.2, "by_their_mass_alone": 0.75, "by_their_bonds_alone": 0.15, "in_the_pure_crystal": 2.6}, "3 THz": {"by_the_defects": 16, "by_their_mass_alone": 6.0, "by_their_bonds_alone": 0.82, "in_the_pure_crystal": 8.7}, "4 THz": {"by_the_defects": 550, "by_their_mass_alone": 42, "by_their_bonds_alone": 2.9, "in_the_pure_crystal": 7.2}, "6 THz": {"by_the_defects": 67, "by_their_mass_alone": 280, "by_their_bonds_alone": 32, "in_the_pure_crystal": 25}, "8 THz": {"by_the_defects": 88, "by_their_mass_alone": 78, "by_their_bonds_alone": 130, "in_the_pure_crystal": 32}, "12 THz": {"by_the_defects": 100, "by_their_mass_alone": 60, "by_their_bonds_alone": 70, "in_the_pure_crystal": 100}}}, "lowest_resonance": {"frequency_THz": 4.1}, "the_guest's_neighbours": [{"to": "4 C", "distance_Å": 2.0, "stretching_constant_eV_per_Å2": 8.0}], "Si's_neighbours_in_the_pure_crystal": [{"to": "4 C", "distance_Å": 1.89, "stretching_constant_eV_per_Å2": 10.1}], "principal_stiffnesses_against_moving_that_atom_alone_eV_per_Å2": {"Pd": [16.1, 16.1, 16.1], "Si in the pure crystal": [25.2, 25.2, 25.2]}}}, "agreement": "At 300 K, 1e20 of these defects per cm³ lower the mean conductivity by 62% in r²SCAN, 64% in HSE06 and 63% in PBEsol. So the methods agree closely on the added resistivity, whose largest value is 1.09 times the smallest. Beside that of the Si that it replaces, the guest's mean stiffness is 38% lower in r²SCAN, 39% lower in HSE06 and 36% lower in PBEsol. In every method the change of mass alone scatters more than that of the bonds. The lowest resonance is at 4.4 THz in r²SCAN, 4.3 THz in HSE06 and 4.1 THz in PBEsol.", "structure": {"host": {"cell_in_Å": {"r²SCAN": {"a": 4.354}, "HSE06": {"a": 4.344}, "PBEsol": {"a": 4.358}}, "sites_in_r²SCAN": [["Si", "4a", 0.0, 0.0, 0.0], ["C", "4c", 0.25, 0.25, 0.25]], "starting_structure": "a measured one from the Crystallography Open Database"}, "the_guest's_place_in_r²SCAN_as_fractions_of_the_cell": [0.0, 0.0, 0.0], "nearby_atoms_in_r²SCAN_in_Å_from_the_guest_with_x_along_a_and_y_in_the_plane_of_a_and_b": [["Pd", 0.0, 0.0, 0.0], ["C", 1.17, 1.17, 1.17], ["C", -1.17, -1.17, 1.17], ["C", -1.17, 1.17, -1.17], ["C", 1.17, -1.17, -1.17], ["Si", 2.21, 2.21, -0.03], ["Si", -2.21, -2.21, -0.03], ["Si", -2.21, -0.03, -2.21], ["Si", 0.03, 2.21, -2.21], ["Si", 2.21, -0.03, 2.21], ["Si", 0.03, -2.21, 2.21], ["Si", 2.21, -2.21, 0.03], ["Si", -0.03, -2.21, -2.21], ["Si", 2.21, 0.03, -2.21], ["Si", -2.21, 2.21, 0.03], ["Si", -2.21, 0.03, 2.21], ["Si", -0.03, 2.21, 2.21]]}, "notes": {"on all the methods": ["These values are for this defect alone, spread at random, with no clusters or precipitates. The higher concentrations may be far more than the crystal can dissolve.", "A charged defect comes with free carriers or with other defects that balance its charge, and their own scattering is left out, as is any heat that carriers conduct. For a shallow dopant, the free carriers can scatter more than the dopant does.", "The charge's pull on the ions is included only within the supercell. In 16 tests in r²SCAN, carrying it on to 11 Å by Coulomb's law typically raised the added resistivity by about 10% (from −4 to +21%), so it's probably a little low here, unless other charges screen that pull. The rates at the lowest frequencies typically rose by half, and at most nearly threefold, while some others fell. In 56 more tests it moved the lowest resonance by over 10% in about a tenth, and at most by a factor of two.", "Spin–orbit coupling is left out.", "In r²SCAN, the added resistivity at 1e20 per cm³ changes by 6.3% without the finest mesh of wavevectors, by relaxation times, and by 2% if the second neighbours' own force constants come from the strain alone.", "In the small supercell, one k-point leaves a force of up to 0.37 eV/Å in r²SCAN on the structure that was relaxed with several. So the defect feels its periodic images strongly there, and the other methods' differences from r²SCAN are less sure.", "The pure crystal's own force constants and scattering rates were calculated once beforehand, in 93 core-hours, which the runs below leave out.", "VASP prints its BRMIX warning once in a charged cell's first, rough run, since that starts from neutral atoms' density. That one is harmless."], "on r²SCAN": ["Left free, it lost some of the symmetry of r²SCAN's structure in the small supercell, but gained only 2 meV by that. The single k-point lacks that symmetry too and is the likely cause, so it was relaxed again with the symmetry held, and that is the structure used."]}, "run_times": ["r²SCAN relaxation in VASP, 3 runs (64 to 216 atoms): 379 to 685 s each on 32 vCPUs (AMD EPYC, Intel Xeon).", "r²SCAN relaxation in VASP (64 atoms): 90 s on 16 vCPUs (Intel Xeon).", "r²SCAN force constants in VASP (64 atoms): 320 s on 16 vCPUs (Intel Xeon).", "the change in the force constants, and the supercell's stability, 4 runs: 1 to 2 s each on 4 vCPUs (AMD EPYC, Intel Xeon).", "r²SCAN force constants in VASP, 2 runs (216 atoms): 867 to 925 s each on 32 vCPUs (AMD EPYC, Intel Xeon).", "the T-matrix, and the Boltzmann equation in phono3py, 3 runs: 263 to 583 s each on 16 vCPUs (AMD EPYC, Intel Xeon).", "the scattering's phase shifts, for any resonances, 3 runs: 63 to 79 s each on 16 vCPUs (AMD EPYC, Intel Xeon).", "HSE06 relaxation in VASP (64 atoms): 232 s on 16 vCPUs (AMD EPYC).", "HSE06 force constants in VASP (64 atoms): 559 s on 16 vCPUs (AMD EPYC).", "PBEsol relaxation in VASP (64 atoms): 81 s on 16 vCPUs (Intel Xeon).", "PBEsol force constants in VASP (64 atoms): 82 s on 16 vCPUs (AMD EPYC)."]}